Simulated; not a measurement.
{"formula": "NdAsO4", "space_group": "I4_1/a", "property": "orbital make-up of the electronic states", "method": {"name": "r²SCAN, with Löwdin's projections of the states", "program": "our DFT code", "known_error": "In our tests on 61 crystals, our DFT code and VASP agreed within 0.05 eV on a centre and 1 point on a share nine times in ten, but another choice of orbitals often changes a share by 10 to 60% of itself, and typically moves a centre by 0.1 eV, or by 0.3 for an early metal's d and 0.7 for a metal's p."}, "notes": ["Our DFT code projects the states on free atoms' orbitals, made orthogonal by Löwdin's method, and our own script averages over energy, so counts and shares are approximate.", "A shell's centre is the mean energy of the middle 80% of its filled states, over all its element's atoms, and its marks are the means around their 10% and 90% points. Its count includes its share of the bonds, so a formally empty shell has one too.", "What a shell has below the lowest energy that is counted, as in the 2s bands of N, O and F, is left out, so its count can be short.", "Energies are from the valence-band top, and states are counted down to −12 eV, or −17 for As 4s. A shell may have gaps between its marks, so its centre is a mean and needn't be a level. Weight in a distant band can pull a mark far out, and the centre too.", "The shares of the highest filled and the lowest empty state are means over any states that are degenerate with them. Those within 0.3 eV can differ, since a flatter band nearby can outweigh that state.", "The rest of the states lies in shells that aren't named, such as most elements' outer s, or in no orbital, as between the atoms. At the lowest empty state it is so large that the named shells are a poor description. Most metals' empty p shells aren't projected on, so their neighbours' counts and shares take in part of that weight.", "The d shell of Nd is wide enough to take in part of the neighbours' states, so its weight in the filled states can be too high.", "The remaining notes are on the crystal's structure and ground state.", "Nd is calculated as trivalent, with its 4f electrons held in the core, so their moment and levels are left out. Its PAW file is pslibrary's, regenerated with an added f projector that was set by agreement with VASP.", "The gap in r²SCAN is usually too narrow, but the 4f levels that are left out, above all Pr's and Tb's, can really lie inside a wide gap, and make the real one narrower still."], "values": {"filled_shells": {"Nd 5d": {"electrons_per_atom": 1.1, "centre_eV": -2.87, "lower_mark_eV": -5.7, "upper_mark_eV": -1.0}, "As 4s": {"electrons_per_atom": 0.6, "centre_eV": -8.02, "lower_mark_eV": -10.7, "upper_mark_eV": -7.7}, "As 4p": {"electrons_per_atom": 1.2, "centre_eV": -4.52, "lower_mark_eV": -5.1, "upper_mark_eV": -3.3}, "O 2p": {"electrons_per_atom": 4.9, "centre_eV": -2.09, "lower_mark_eV": -5.2, "upper_mark_eV": -0.3}}, "shares_within_0.3_eV_of_the_valence_band_top_percent": {"O 2p": 97, "Nd 5d": 1, "the rest": 1}, "shares_within_0.3_eV_of_the_conduction_band_bottom_percent": {"Nd 5d": 42, "As 4s": 25, "O 2p": 16, "As 4p": 1, "the rest": 15}, "shares_of_the_highest_filled_state_percent": {"O 2p": 98, "As 4p": 1, "the rest": 1}, "shares_of_the_lowest_empty_state_percent": {"As 4s": 24, "O 2p": 21, "Nd 5d": 2, "the rest": 54}}, "structure": {"origin_choice": 2, "cell": {"a": 5.121, "c": 11.634}, "sites": [["Nd", "4a", 0, 0.25, 0.125], ["As", "4b", 0, 0.25, 0.625], ["O", "16f", 0.1351, 0.004, 0.7024]], "relaxed_in": "r²SCAN", "starting_structure": "a calculated one from the Materials Project"}, "ground_state": {"method": "r²SCAN", "program": "our DFT code", "energy_above_hull_meV_per_atom": 0, "magnetic_order_without_4f_moments": "none"}, "run_times": {"this_property": ["Our DFT code, r²SCAN single point with density of states (12 atoms, 6×6×6 k-mesh, 12×12×12 k-mesh for the density of states): 14 s on 16 vCPUs (AMD EPYC)."]}}